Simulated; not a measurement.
{"formula": "Ca2Pd7InP3", "space_group": "I-4m2", "property": "electric field gradients and quadrupole couplings", "method": {"name": "r²SCAN", "program": "dft", "known_error": "In our tests on 74 crystals, 83 quadrupole couplings of various elements lay typically 10% from the measured ones, and within 25% four times in five, though small ones can be far off."}, "notes": ["Spin–orbit coupling is left out, which can move the gradients at and beside In. In our tests it moved some heavy elements' by next to nothing, and Bi's in Bi₂Se₃ by over half."], "caution": "Some of these results are doubtful; see the notes after them.", "structure": {"cell": {"a": 4.109, "c": 26.459}, "sites": [["Ca", "4e", 0, 0, 0.3344], ["Pd", "2a", 0, 0, 0], ["Pd", "4e", 0, 0, 0.21], ["Pd", "4f", 0, 0.5, 0.0739], ["Pd", "4f", 0, 0.5, 0.5753], ["In", "2b", 0, 0, 0.5], ["P", "2c", 0, 0.5, 0.25], ["P", "4e", 0, 0, 0.122]], "relaxed_in": "r²SCAN", "starting_structure": "a guess, made by putting other elements into a structure that a learned potential had relaxed, and scaling its cell"}, "values": {"sites": null}, "ground_state": {"method": "r²SCAN", "program": "dft", "energy_above_hull_meV_per_atom": 0, "magnetic_order": "none"}, "notes_on_the_results": {"notes": ["The gradients are for atoms at rest. Vzz is the tensor's principal value of largest size, in 10²¹ V/m², and η its asymmetry. C_Q is the size of eQVzz/h, for ¹¹⁵In, which has spin 9/2 and Q = +772 mb (Stone, IAEA, INDC(NDS)-0833, 2021). A site's number counts its element's sites in the structure's order. None is given as a value, since a gradient at In didn't settle.", "The gradient at In didn't settle, since its Vzz of about +0.48 changes by 0.14 on a coarser mesh of k-points.", "Vzz at other sites: Ca +0.88, Pd1 −2.13, Pd2 +11.9, Pd3 −3.28, Pd4 −3.41 (with η = 0.85, so of unsure sign), P1 +2.79, P2 +0.42. Vzz at Pd is unsure, since it's what is left of large parts that cancel, on which our codes have disagreed.", "At another element's site that isn't called unsure, a coarser mesh of k-points may change the gradient by up to a quarter, or by 0.04 × 10²¹ V/m² where it is small."]}, "run_times": {"this_property": ["r²SCAN single point with electric field gradients (13 atoms, 1,024 k-points): 25 s on 16 vCPUs (AMD EPYC).", "r²SCAN single point with electric field gradients (13 atoms, 400 k-points): 43 s on 4 vCPUs (AMD EPYC).", "Together these used 9.5 vCPU-minutes."]}}